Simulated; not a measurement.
{"formula": "Mn2FePd5", "space_group": "I4/mmm", "property": "magnetocrystalline anisotropy and orbital moments", "method": {"name": "r²SCAN with spin–orbit coupling, by second variation with a local stand-in for r²SCAN's exchange–correlation kernel in the spins' response", "program": "dft", "known_error": "On 20 ferromagnetic metals in our tests, given their measured structures and orders, it had the measured easy direction for 15 and the anisotropy constant within a factor of two for 10, but another order can reverse its sign."}, "notes": ["In the calculated order, spins are opposed in all of the Fe–Mn pairs at 2.82 Å and in none of the Mn–Mn pairs at 3.67 Å. The real crystal's pattern can be another.", "Orbital moments are means over a site's atoms, within atomic spheres, in second variation, and positive where parallel to the atom's spin.", "The finest k-mesh has 2,744 points, with 74 empty bands and a smearing of 0.1 eV.", "The anisotropy is for 0 K, and includes the dipolar energy. We haven't tested the orbital moments against measurements.", "An element's sites are numbered as they come in the structure.", "The remaining notes are on the crystal's structure and ground state.", "r²SCAN puts the magnetic metals Cr, Fe and Co too low in energy beside many of their compounds, so one that has been made can seem unstable, most of all where that element is among its competing phases.", "r²SCAN can give a metal moments that are too large, or that the real one lacks, and can choose the wrong order."], "structure": {"cell": {"a": 5.643, "c": 7.335}, "sites": [["Mn", "4c", 0, 0.5, 0], ["Fe", "2a", 0, 0, 0], ["Pd", "2b", 0, 0, 0.5], ["Pd", "8f", 0.25, 0.25, 0.25]], "relaxed_in": "r²SCAN", "starting_structure": "a calculated one from the Alexandria database"}, "values": {"anisotropy_constant_MJ_per_m3": -0.91, "anisotropy_energy_meV_per_magnetic_atom": -0.22, "easy_plane_at_right_angles_to": "c", "direction_is_clear_of_the_k_point_error": true, "field_that_turns_it_out_of_the_plane_T": 4.6, "spin_magnetisation_T": 0.5, "orbital_moments_μB": {"spins along c": {"Mn": 0.006, "Fe": 0.054, "Pd1": 0.01, "Pd2": 0.008}, "spins along a": {"Mn": 0.004, "Fe": 0.065, "Pd1": 0.001, "Pd2": 0.009}}}, "ground_state": {"method": "r²SCAN", "program": "dft", "energy_above_hull_meV_per_atom": 61, "magnetic_order": "ferrimagnetic"}, "notes_on_the_results": {"notes": ["Spin–orbit coupling is added to the collinear state by second variation. In r²SCAN the spin moments within atomic spheres are Mn 4.13, Fe −3.47, Pd1 0.09 μB. The magnetic atoms are taken to be those of Mn and Fe.", "The spins lie in the plane at right angles to c. Along c they cost 0.221 meV per magnetic atom more, so K = −0.91 MJ/m³, to within about 0.03 from the k-points and their smearing.", "In meV per magnetic atom, the energy along a less that along c is made of −0.286 from spin–orbit coupling in second variation and +0.065 from the dipolar fields of every atom's moment (without a sample's shape). Half the change in each element's spin–orbit energy is Mn −0.023, Fe −0.144, Pd −0.115. That splits what two elements cause together equally between them, and would add up to the first part if second order were exact.", "As a magnet it has no easy axis, and so no magnetic hardness."]}, "run_times": {"this_property": ["r²SCAN single point with force-theorem magnetic anisotropy (8 atoms, 7×7×7 k-mesh, spin-polarised): 93 s on 4 vCPUs (Intel Xeon).", "r²SCAN single point with force-theorem magnetic anisotropy (8 atoms, 7×7×7 k-mesh, 14×14×14 k-mesh for the non-self-consistent bands, spin-polarised): 55 s on 16 vCPUs (Intel Xeon).", "pymatgen, Ewald sums of magnetic dipoles: 1 s on 4 vCPUs (AMD EPYC).", "Together these used 21 vCPU-minutes."]}}